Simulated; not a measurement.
{"formula": "Rb3LiPu2S6", "space_group": "C2/m", "property": "magnetic ordering temperature, exchange couplings and magnons", "method": {"name": "r²SCAN+rVV10 fit to collinear orders' energies, with a classical Monte Carlo", "program": "The DFT code and UppASD 6.0.2", "known_error": "Our tests had too few crystals with such spins to give its error."}, "notes": ["These values belong to the calculated collinear order, which may well not be the real one, and another order would have others.", "The couplings are from the energies of collinear orders, with the relaxed crystal held. 16 runs were made, in cells of up to 24 atoms. The k-meshes have 30 to 80 points.", "The Curie–Weiss temperature is much rougher than an ordering temperature, and can have the wrong sign where couplings compete.", "With the same couplings, quantum spins S would have mean-field and Curie–Weiss temperatures (S + 1)/S times as large as these classical ones.", "The remaining notes are on the crystal's structure and ground state.", "A partly filled 5f shell has several states in r²SCAN, and a calculation can end in one that is up to 0.1 eV per atom above the lowest, with another gap and another ranking of the magnetic orders.", "r²SCAN puts the filled 5f levels of plutonium too high and the empty ones too low, so the real gap may be much wider than r²SCAN's.", "r²SCAN+rVV10 can choose the wrong magnetic order, or give one to a crystal that really has none."], "caution": "Some of these results are doubtful; see the notes after them.", "values": {"curie_temperature_K": null}, "structure": {"cell": {"a": 6.961, "b": 12.272, "c": 7.889, "beta": 107.33}, "sites": [["Rb", "2a", 0, 0, 0], ["Rb", "4g", 0, 0.343, 0], ["Li", "2d", 0, 0.5, 0.5], ["Pu", "4h", 0, 0.1669, 0.5], ["S", "4i", 0.2164, 0, 0.6861], ["S", "8j", 0.239, 0.3241, 0.6938]], "relaxed_in": "r²SCAN+rVV10", "starting_structure": "a calculated one from the Alexandria database"}, "ground_state": {"method": "r²SCAN+rVV10", "program": "dft", "energy_above_hull_meV_per_atom": 17, "magnetic_order": "ferromagnetic", "kind_of_order_is_decided_in_this_method": false}, "notes_on_the_results": {"notes": ["Because of the f moments of Pu, none of the figures below is given as a value.", "They are fitted to E = −Σ J e·e over pairs of unit vectors, so a positive J favours parallel spins. There are 7 couplings, out to 8.1 Å, which take in those of longer bonds. Of the couplings, 1 is too small to tell from none, and taken as none. The fit misses the energies by 0.02 meV per spin, where those energies span 40 meV per spin. The spins are Pu 4.0 μB, by the orders' net moments. Spin–orbit coupling is left out, and the functional describes the f moments of Pu badly, so what follows may be far from the truth.", "The chief couplings in meV, each with the first atom's number of such neighbours: Pu–Pu +17.1 (2 at 4.03 Å), +7.1 (1 at 4.10 Å), −0.35 (2 at 6.96 Å), +0.14 (4 at 7.05 Å), +0.05 (2 at 7.88 Å), −0.5 (2 at 8.08 Å).", "All of one atom's couplings add up to: Pu +40.1 meV.", "In the model this order is stable against every small turn, so no spiral, canting or other order lies lower.", "In a classical Monte Carlo (UppASD) it orders at 52 K, against 155 K in mean field. In one direction its order has next to no stiffness, since its layers or chains are hardly coupled or since couplings cancel, and a lone layer or chain of such spins never quite orders. So the Monte Carlo's figure is only an estimate: the temperature at which the order spreads across the finite sample that was simulated, or across one of its layers. Whether and where the real crystal orders would depend on its anisotropy and on quantum fluctuations, which are left out. The Curie–Weiss temperature is +155 K for these classical spins.", "Magnons, by UppASD's linear spin-wave theory without anisotropy: their band is 40 meV wide, and the stiffness D of ħω = Dq² is 18 meV Å², the geometric mean of three principal values that run from 1.3 to 84. That is an exchange stiffness A of 0.18 pJ/m.", "The remaining notes are on the crystal's structure and ground state.", "The ground state's moments on plutonium are the spins alone, without the orbital moments that spin–orbit coupling brings. The real moments on plutonium, and their order, may be quite different, or they may vanish.", "The magnetic order is undecided, since the lowest states are too close to rank with confidence."]}, "run_times": {"this_property": ["r²SCAN+rVV10 single point, 16 runs (spin-polarised): from 33 s (24 atoms, 30 k-points) to 14 min (24 atoms, 36 k-points) on 16 vCPUs, summing to 49 min.", "UppASD, classical Heisenberg Monte Carlo temperature scan with the model's ground state and spin waves (2 spins and 13 couplings per cell, supercells of some thousands of spins): 62 s on 16 vCPUs (AMD EPYC).", "Together these used 13 vCPU-hours."]}}